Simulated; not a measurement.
{"formula": "Ac3PdO6", "space_group": "P-1", "property": "relaxed structure and formation energy", "method": {"name": "r²SCAN", "program": "dft", "known_error": "On oxides and halides in our tests, it missed measured formation enthalpies by 0.07 eV per atom and volumes by 1% on average."}, "notes": ["A learned potential took the relaxation's first steps, and DFT finished it. No distortion of lower symmetry was looked for, except any that an order of spins or orbitals brings, so the crystal may be unstable against one.", "The values with spin–orbit coupling rest on a further run, with no atom moved and the spins started along c. All the others leave it out.", "The hull is built from a list of measured and predicted phases of these elements, in the same method. Most of those were relaxed by a learned potential and then loosely by DFT, which in a few left the potential's cell as it was.", "In our tests the cohesive energies of 22 transition metals missed by 0.4 eV per atom on average, and a compound carries its elements' errors in proportion.", "A label such as Ac1 counts that element's sites, in the structure's order.", "The formation energy is relative to fcc Pd (ferromagnetic in r²SCAN, unlike the real metal; the moments lower that metal by about 10 meV per Pd atom), fcc Ac and O₂ molecules.", "Our list of phases has no other structure of this formula, so none was compared.", "Actinium has no stable isotope, so this crystal is radioactive.", "Its gap is called direct or indirect in the zone of the magnetic cell, which is twice as large as the crystal's primitive cell and folds its bands.", "r²SCAN can choose the wrong magnetic order, or give one to a crystal that really has none."], "caution": "Some of these results are doubtful; see the notes after them.", "structure": {"cell": {"a": 4.166, "b": 5.843, "c": 7.124, "alpha": 89.68, "beta": 76.06, "gamma": 89.78}, "sites": [["Pd", "1a", 0, 0, 0], ["Ac", "1b", 0, 0, 0.5], ["Ac", "2i", 0.3838, 0.4914, 0.7797], ["O", "2i", 0.1328, 0.7538, 0.167], ["O", "2i", 0.1325, 0.2425, 0.1552], ["O", "2i", 0.5001, 0.2544, 0.4969]], "relaxed_in": "r²SCAN", "before_relaxation": {"source": "a guess, made by putting other elements into another crystal's structure, and relaxing or resizing it with learned potentials", "space_group": "P-1", "cell": {"a": 4.162, "b": 5.762, "c": 7.053, "alpha": 89.44, "beta": 76.2, "gamma": 89.96}, "sites": [["Pd", "1a", 0, 0, 0], ["Ac", "1b", 0, 0, 0.5], ["Ac", "2i", 0.3838, 0.4956, 0.7829], ["O", "2i", 0.1323, 0.7544, 0.1691], ["O", "2i", 0.1331, 0.2512, 0.1607], ["O", "2i", 0.4997, 0.2548, 0.4993]]}}, "values": {"formation_energy_eV_per_atom": -2.864, "energy_above_hull_meV_per_atom": 27, "cohesive_energy_eV_per_atom": 6.04, "band_gap_eV": 0.15, "gap_is_direct": false, "least_direct_gap_eV": 0.23, "density_g_per_cm3": 8.72, "volume_Å3_per_atom": 16.83, "magnetic_order": "antiferromagnetic", "kind_of_order_is_decided_in_this_method": false, "net_moment_μB_per_formula_unit": 0.0, "formation_energy_with_spin_orbit_eV_per_atom": -2.863, "band_gap_with_spin_orbit_eV": 0.13, "dimensions_of_bonding": 3, "is_polar": false, "nearest_neighbours_Å": {"Pd–O": 1.96, "Ac–O": 2.4}, "neighbours": {"Pd": "4 O (2 at 1.96 and 2 at 2.02 Å) [PdO₄ square]", "Ac1": "8 O (4 at 2.56, 2 at 2.72 and 2 at 2.77 Å) [AcO₈ cube]", "Ac2": "8 O at 2.40 to 3.11 Å, 2 Pd at 3.47 and 3.56 Å and 1 Ac at 3.50 Å [AcO₈ cube]", "O1": "1 Pd at 2.02 Å and 4 Ac (3 at 2.54 to 2.72 and 1 at 3.11 Å)", "O2": "1 Pd at 1.96 Å and 4 Ac at 2.60 to 3.00 Å", "O3": "4 Ac (1 at 2.40, 1 at 2.42 and 2 at 2.56 Å)"}, "lowest_mixture_of_other_formulas": [{"formula": "Ac4PdO7", "space_group": "C2/m", "share_of_atoms": 0.4, "formation_energy_eV_per_atom": -3.139, "structure_is_from": "Alexandria"}, {"formula": "Ac2O2(O2)", "space_group": "C2/m", "share_of_atoms": 0.3, "formation_energy_eV_per_atom": -3.087, "structure_is_by_analogy": true}, {"formula": "Ac2Pd2O5", "space_group": "P4_2/m", "share_of_atoms": 0.3, "formation_energy_eV_per_atom": -2.362, "structure_is_by_analogy": true}], "energy_above_that_mixture_meV_per_atom": 27}, "notes_on_the_results": {"notes": ["Through its 4 O, Pd shares edges with 6 Ac, and corners with 4 Ac. Through its 8 O, Ac1 shares edges with 2 Pd and 10 Ac, and corners with 4 Ac. Through its 8 O, Ac2 shares faces with 2 Ac, edges with 2 Pd and 7 Ac, and corners with 2 Pd and 2 Ac.", "The relaxed crystal is itself among the listed phases, one built by analogy with a form of Sm₃AuO₆.", "The magnetic order is undecided, since the lowest states are too close to rank with confidence.", "Spin–orbit coupling changes the gap by at most a third, and on average narrows the direct gaps by under a third of the least one, so the bands are taken not to be inverted by it.", "Without a U, the gap in r²SCAN of a compound with moments on an open d shell can be several times too narrow."]}, "run_times": {"relaxation_and_ground_state": ["The learned potential PET-MAD, first guess at the structure, which DFT may not use (10 atoms): 18 s on 4 vCPUs (AMD EPYC).", "r²SCAN single point, 2 runs (10 atoms): 48 s (162 k-points, light settings) and 70 s (60 k-points, spin-polarised) on 4 vCPUs (Intel Xeon).", "r²SCAN single point, 13 runs (spin-polarised, light settings): from 17 s (10 atoms, 192 k-points) to 60 s (10 atoms, 180 k-points) on 16 vCPUs, summing to 8.2 min.", "r²SCAN relaxation, 3 runs (spin-polarised): from 4.2 min (10 atoms, 576 k-points, 2 steps) to 15 min (10 atoms, 240 k-points, 21 steps) on 16 vCPUs, summing to 29 min.", "r²SCAN single point with band energies, 4 runs (20 atoms, spin-polarised): from 46 s (36 k-points, bands at 14 k-points) to 4.2 min (288 k-points, bands at 67 k-points) on 16 vCPUs (Intel Xeon), summing to 12 min.", "r²SCAN+SOC single point with band energies, 2 runs (20 atoms, 36 k-points): 7.3 min (bands at 14 k-points) and 41 min (with a search for the band edges over many further k-points) on 16 vCPUs.", "Together these used 26 vCPU-hours."]}}